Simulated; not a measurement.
{"material": "amorphous Hf₆₃Zr₂₀Al₁₇ oxide", "family": "amorphous high-κ oxides", "design": {"base": "Hf", "second": "Al", "second_percent": 17, "third": "Zr", "third_percent": 20, "fourth": null, "fourth_percent": 0, "nitrogen": 0}, "nominal_atomic_percent": {"Al": 5.83, "Hf": 21.61, "O": 65.69, "Zr": 6.86}, "method": "One cell of this glass, which learned potentials quenched from the melt and DFT then relaxed. One cell's values scatter about the glass's. Springs kept the hot anions from pairing. So fast a quench leaves more disorder than a real glass has, and the composition may really crystallise or unmix. VASP then calculated the cells in r²SCAN+rVV10 at one k-point, without spin. A cell counts as relaxed if no force is over 0.15 eV/Å. A learned potential proposes how the ions follow a strain or a field, and directions in which it slides are pinned. That can leave one cell's modulus a fifth too high. The moduli are Voigt's averages, an upper bound. Neighbours are counted within 1.32 times the cation's usual distance to its three nearest anions, and their means are over the cations. The mean bond length averages each kind of bond's median. The formation energy is from the elements' crystals and molecules, whose runs had their own cutoff and k-meshes, with no correction. The electrons' responses are plain r²SCAN's. The spectrum is of independent electrons on a finer mesh, with the empty bands raised by HSE06's shift. Tauc's line is fitted where α is 30,000 to 200,000 per cm, and no gap is given where it ends well below the cells' lowest transitions. The index is at 633 nm, from ε∞ in a finite field, with that spectrum's dispersion.", "check_against_measurements": {"summary": "Against measurements on dense films and bulk glasses of oxides and oxynitrides, this method's mean error, and its root-mean-square error in a change, were: density 1% low and 5% (45 cases); Young's modulus 18% low and 21% (29 cases); index 1% high and 3% (34 cases); dielectric constant κ 3% low and 37% (76 cases); Tauc gap 13% low and 23% (31 cases, and 1 with no value). Over amorphous materials of all sorts, they were 1% high and 2% for 50 bond lengths, and 1% high and 13% for 53 coordination numbers. No formation energy or thermal conductivity was compared.", "properties": {"density": {"bar": "met", "least_change_taken_as_resolved": "12%"}, "Young's modulus": {"bar": "missed, with an error in a change of 21% (23% among films), against a bar of 11% and 64% for predicting no change", "least_change_taken_as_resolved": "26%"}, "refractive index": {"bar": "missed, with an error in a change of 4.1% among films, against a bar of 3.5% and 19% for predicting no change", "least_change_taken_as_resolved": "7%"}, "dielectric constant κ": {"bar": "missed, with an error in a change of 37% (45% among films), against a bar of 15% and 90% for predicting no change", "least_change_taken_as_resolved": "57%"}, "Tauc gap": {"bar": "missed, with an error in a change of 23%, against a bar of 9% and 39% for predicting no change", "least_change_taken_as_resolved": "26%"}, "mean bond length": {"bar": "missed, with an error in a change of 2.7% among films, against a bar of 2% and 22% for predicting no change", "least_change_taken_as_resolved": "4%"}, "mean coordination number": {"bar": "missed, with an error in a change of 13% (15% among films), against a bar of 10% and 69% for predicting no change", "least_change_taken_as_resolved": "17%"}}}, "atoms_in_the_cell": {"Al": 6, "Hf": 22, "O": 67, "Zr": 7}, "density_g_per_cm3": 7.906, "youngs_modulus_gpa": 160.268, "mean_coordination": 6.143, "mean_bond_length_angstrom": 2.08, "formation_energy_ev_per_atom": -3.618, "static_dielectric_constant": 18.548, "refractive_index": 2.073, "tauc_gap_ev": 5.294, "bulk_modulus_gpa": 130.088, "shear_modulus_gpa": 61.895, "electronic_dielectric_constant": 4.172, "hse06_gap_between_levels_at_gamma_ev": 5.11, "failures": [], "structure_from_the_learned_potential": {"cubic_cell_side_angstrom": 10.7, "positions_angstrom": {"Al": [[2.416, 3.343, 6.376], [5.762, 9.684, 3.361], [4.835, 7.708, 9.397], [9.624, 6.182, 9.372], [5.803, 8.706, 6.354], [7.308, 3.019, 6.372]], "Hf": [[3.017, 8.679, 4.028], [5.463, 5.168, 5.141], [9.526, 2.664, 4.354], [7.041, 6.581, 7.948], [7.276, 10.576, 8.161], [9.888, 5.368, 5.912], [3.473, 3.435, 2.168], [9.656, 8.435, 6.405], [6.557, 4.801, 0.212], [10.421, 9.674, 9.499], [5.822, 0.716, 0.703], [7.804, 8.516, 0.448], [5.016, 6.803, 2.226], [1.043, 3.455, 9.786], [1.483, 1.031, 3.881], [10.006, 1.644, 7.476], [2.205, 0.035, 0.684], [0.442, 8.165, 1.916], [0.6, 4.986, 2.04], [2.915, 5.963, 10.522], [6.41, 2.556, 3.313], [2.6, 1.061, 8.409]], "O": [[2.108, 4.184, 0.784], [5.818, 2.496, 5.51], [0.69, 0.426, 8.338], [9.167, 3.399, 6.349], [2.077, 4.58, 3.334], [2.986, 7.183, 8.955], [7.835, 1.736, 7.551], [3.937, 6.444, 4.0], [1.061, 4.445, 5.842], [1.313, 2.753, 7.768], [0.106, 0.496, 0.308], [1.057, 8.954, 0.186], [7.474, 4.081, 4.535], [6.961, 6.757, 1.307], [5.889, 6.844, 6.273], [4.873, 9.24, 4.949], [0.088, 1.571, 5.451], [3.868, 2.374, 7.391], [4.46, 8.656, 2.633], [1.536, 6.583, 1.128], [5.187, 2.474, 1.568], [5.436, 0.735, 3.604], [9.301, 9.119, 1.893], [8.015, 5.465, 9.699], [7.669, 1.419, 1.676], [4.773, 8.553, 7.852], [0.404, 6.897, 5.919], [10.229, 1.41, 2.887], [9.81, 6.459, 2.023], [8.478, 10.267, 10.054], [2.995, 4.399, 9.149], [5.391, 5.919, 9.114], [3.653, 4.766, 6.209], [7.58, 8.492, 7.105], [7.99, 1.461, 4.349], [10.41, 3.492, 0.983], [6.357, 6.338, 3.688], [7.302, 9.272, 4.115], [8.763, 6.685, 4.928], [5.902, 3.349, 9.743], [9.982, 4.559, 3.76], [6.027, 10.564, 6.629], [6.519, 4.528, 7.064], [2.757, 7.847, 5.889], [0.405, 5.334, 9.56], [10.035, 9.537, 4.799], [6.656, 8.068, 9.524], [1.463, 7.378, 3.552], [7.45, 4.144, 1.898], [9.283, 10.33, 7.489], [0.441, 8.548, 7.871], [9.457, 7.812, 10.032], [1.537, 9.841, 2.593], [4.519, 5.098, 1.096], [2.316, 1.767, 2.248], [4.294, 7.457, 0.361], [2.734, 2.228, 5.031], [2.338, 1.837, 10.255], [6.59, 9.688, 1.593], [9.889, 2.472, 9.382], [2.865, 10.551, 4.541], [9.116, 6.327, 7.607], [4.091, 10.666, 1.053], [2.776, 10.041, 9.452], [4.858, 3.922, 3.588], [5.939, 0.492, 9.49], [3.204, 10.533, 6.943]], "Zr": [[2.148, 6.006, 5.04], [4.497, 0.809, 5.583], [2.596, 8.709, 7.729], [9.429, 1.779, 0.673], [8.768, 10.309, 3.491], [4.761, 4.005, 8.29], [8.191, 5.761, 3.135]]}}, "structure_relaxed_by_dft": {"cubic_cell_side_angstrom": 10.679, "positions_angstrom": {"Al": [[2.407, 3.334, 6.36], [5.751, 9.667, 3.349], [4.823, 7.693, 9.38], [9.616, 6.172, 9.359], [5.791, 8.684, 6.333], [7.303, 3.01, 6.359]], "Hf": [[3.016, 8.653, 4.011], [5.457, 5.14, 5.143], [9.498, 2.662, 4.34], [7.033, 6.567, 7.929], [7.261, 10.532, 8.141], [9.867, 5.357, 5.908], [3.456, 3.43, 2.171], [9.641, 8.423, 6.374], [6.534, 4.794, 0.208], [10.417, 9.653, 9.489], [5.813, 0.726, 0.699], [7.791, 8.504, 0.446], [5.005, 6.777, 2.232], [1.037, 3.446, 9.772], [1.47, 1.009, 3.879], [9.983, 1.633, 7.452], [2.205, 0.038, 0.692], [0.439, 8.149, 1.922], [0.596, 4.981, 2.047], [2.89, 5.954, 10.5], [6.393, 2.557, 3.3], [2.591, 1.061, 8.395]], "O": [[2.1, 4.179, 0.785], [5.798, 2.526, 5.499], [0.682, 0.421, 8.321], [9.157, 3.394, 6.34], [2.073, 4.57, 3.336], [2.997, 7.16, 8.927], [7.82, 1.72, 7.523], [3.92, 6.439, 3.988], [1.055, 4.439, 5.851], [1.311, 2.741, 7.753], [0.115, 0.492, 0.304], [1.059, 8.924, 0.192], [7.483, 4.058, 4.524], [6.951, 6.748, 1.311], [5.872, 6.826, 6.261], [4.863, 9.216, 4.932], [0.079, 1.565, 5.442], [3.857, 2.368, 7.37], [4.464, 8.637, 2.615], [1.543, 6.574, 1.15], [5.167, 2.472, 1.559], [5.426, 0.736, 3.591], [9.284, 9.114, 1.87], [8.01, 5.447, 9.683], [7.65, 1.418, 1.684], [4.771, 8.54, 7.834], [0.397, 6.897, 5.895], [10.202, 1.419, 2.873], [9.785, 6.458, 2.011], [8.467, 10.254, 10.024], [2.99, 4.381, 9.134], [5.395, 5.903, 9.11], [3.647, 4.752, 6.208], [7.56, 8.473, 7.089], [7.963, 1.457, 4.344], [10.396, 3.493, 0.974], [6.343, 6.31, 3.694], [7.29, 9.24, 4.113], [8.733, 6.674, 4.931], [5.891, 3.336, 9.722], [9.967, 4.56, 3.754], [6.011, 10.55, 6.608], [6.522, 4.522, 7.053], [2.747, 7.84, 5.876], [0.438, 5.349, 9.554], [10.032, 9.526, 4.76], [6.643, 8.063, 9.506], [1.447, 7.358, 3.553], [7.428, 4.134, 1.895], [9.263, 10.3, 7.456], [0.445, 8.531, 7.846], [9.438, 7.797, 10.018], [1.534, 9.822, 2.594], [4.505, 5.08, 1.097], [2.307, 1.751, 2.245], [4.285, 7.43, 0.361], [2.716, 2.228, 5.007], [2.325, 1.842, 10.241], [6.593, 9.685, 1.6], [9.867, 2.462, 9.362], [2.875, 10.528, 4.527], [9.109, 6.325, 7.599], [4.094, 10.643, 1.058], [2.759, 10.022, 9.438], [4.848, 3.925, 3.578], [5.921, 0.476, 9.465], [3.185, 10.514, 6.924]], "Zr": [[2.141, 5.998, 5.041], [4.481, 0.809, 5.573], [2.593, 8.688, 7.712], [9.412, 1.775, 0.671], [8.735, 10.297, 3.464], [4.746, 3.998, 8.267], [8.173, 5.758, 3.127]]}}, "run_times": ["melt and quench on the learned potential PET-MAD-S 1.6 (with VASP's single points, to correct its pressure), 6 runs (102 atoms): 7,606 to 7,983 s each on 4 vCPUs (AMD EPYC).", "r²SCAN+rVV10 relaxation in VASP, 6 runs (102 atoms): 493 to 1,120 s each on 16 vCPUs (AMD EPYC).", "r²SCAN response to a field in VASP, 4 runs (102 atoms): 883 to 2,262 s each on 16 vCPUs (AMD EPYC, Intel Xeon).", "r²SCAN+rVV10 force constants in VASP, 4 runs (102 atoms): 471 to 853 s each on 16 vCPUs (AMD EPYC, Intel Xeon).", "r²SCAN+rVV10 elastic constants in VASP, 6 runs (102 atoms): 780 to 1,190 s each on 16 vCPUs (AMD EPYC, Intel Xeon).", "HSE06 levels in VASP, 4 runs (102 atoms): 171 to 237 s each on 16 vCPUs (AMD EPYC, Intel Xeon).", "r²SCAN optical spectrum in VASP, 4 runs (102 atoms): 863 to 1,766 s each on 16 vCPUs (AMD EPYC)."]}